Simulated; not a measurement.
{"formula": "Rb6PbCl8", "space_group": "R-3", "property": "refractive index and optical absorption", "method": {"name": "r²SCAN with spin–orbit coupling, by independent particles, with the shift that would give HSE06's gap without the coupling, and without excitons, local fields or phonons", "program": "dft", "known_error": "In our tests it missed 15 measured gaps of compounds of Tl, Pb or Bi by 0.4 eV on average, mostly too low, and eight refractive indices were 4% too high."}, "notes": ["Each transition is smeared by 0.1 eV, which limits how well an onset is placed.", "In our tests on five halides of Tl or Pb, HSE06's gap with the coupling was 0.4 to 1.0 eV narrower than the measured one.", "The remaining notes are on the crystal's structure and ground state.", "Without spin–orbit coupling, the gap in r²SCAN+rVV10 of a halide of Tl or Pb is typically about 10% too narrow.", "With spin–orbit coupling a gap in r²SCAN+rVV10 is usually too narrow, so it needn't be nearer the real one than the gap without."], "structure": {"cell": {"a": 9.51, "c": 19.15}, "sites": [["Rb", "18f", 0.0156, 0.4044, 0.9199], ["Pb", "3a", 0, 0, 0], ["Cl", "6c", 0, 0, 0.3414], ["Cl", "18f", 0.0085, 0.2549, 0.0853]], "relaxed_in": "r²SCAN+rVV10", "starting_structure": "a calculated one from the Alexandria database"}, "values": {"refractive_index_at_long_wavelengths": 1.67, "electronic_permittivity": 2.79, "refractive_index_at_589_nm": 1.7, "refractive_index_at_589_nm_by_polarisation": {"across c": 1.71, "along c": 1.7}, "birefringence_at_long_wavelengths": 0.004, "birefringence_at_589_nm": 0.004, "abbe_number": 28, "onset_of_direct_absorption_at_1_per_μm_eV": 4.62, "onset_above_band_gap_eV": 0.04, "onset_of_direct_absorption_at_10_per_μm_eV": 4.62, "direct_absorption_at_589_nm_per_μm": 0, "efficiency_of_an_ideal_solar_cell_0.5_μm_thick_by_direct_absorption_percent": 0.0}, "ground_state": {"method": "r²SCAN+rVV10", "program": "dft", "energy_above_hull_meV_per_atom": 27, "magnetic_order": "none"}, "notes_on_the_results": {"notes": ["Every transition is moved up by 0.53 eV, which without the coupling would make the least direct gap 5.51 eV, as in HSE06. The coupling narrows r²SCAN's least direct gap by 0.89 eV, to 4.09 eV, which the shift makes 4.62 eV. It narrows r²SCAN's band gap by 0.89 eV, and the same change turns the 5.47 eV in HSE06 into 4.58 eV.", "Up to 12 eV, the mean ε₂, smoothed by 0.1 eV, has 5 peaks, of which the lowest in energy and the most prominent are 0.24 at 5.2 eV, 3.8 at 6.0 eV, 3.4 at 7.3 eV and 3.1 at 9.5 eV.", "Without the coupling, by the same functional and shift, absorption would reach 1 per μm at 5.51 eV, which is 0.04 eV above its band gap of 5.47 eV; the index at 589 nm would be 1.69; the Abbe number would be 32.9; a film's efficiency would be 0.0%."]}, "run_times": {"this_property": ["r²SCAN single point, 2 runs (15 atoms): 15 s (3×3×3 k-mesh) and 30 s (80 k-points) on 4 vCPUs (Intel Xeon).", "r²SCAN single point with band energies, 2 runs (15 atoms, 3×3×3 k-mesh): 9 s (bands at 34 k-points) and 14 s (bands at 44 k-points) on 16 vCPUs (Intel Xeon).", "HSE06 single point with band energies (15 atoms, 16 k-points, bands at 4 k-points): 36 s on 16 vCPUs (Intel Xeon).", "r²SCAN+SOC single point with band energies (15 atoms, 3×3×3 k-mesh, with a search for the band edges over many further k-points): 12 s on 16 vCPUs (Intel Xeon).", "r²SCAN+SOC single point with independent-particle optics (15 atoms, 3×3×3 k-mesh, 9×9×9 k-mesh for the optics, 296 bands): 19 min on 16 vCPUs (Intel Xeon).", "r²SCAN single point with independent-particle optics (15 atoms, 3×3×3 k-mesh, 9×9×9 k-mesh for the optics, 148 bands): 42 s on 16 vCPUs (Intel Xeon).", "r²SCAN single point with independent-particle optics (15 atoms, 50 k-points, 148 bands, k·p interpolation between the k-points): 35 s on 4 vCPUs (AMD EPYC).", "Together these used 5.7 vCPU-hours."]}}